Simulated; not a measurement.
{"material": "amorphous SiO₂/largely crystalline HfO₂ with an oxide layer of 75% Ho and 25% Ge", "family": "dipole layers between amorphous silica and largely crystalline hafnia", "design": {"dopant": "Ho", "codopant": "Ge", "share": 25}, "added_cations_1e14_per_cm2": {"Ge": 1.81, "Ho": 5.44}, "method": "Learned potentials made this structure. NEP89 quenched the two films, and PET-MAD relaxed them, and then, with every mass set to 25 u, melted the middle of the stack at 5000 K, held it at 3200 K for 4.5 ps, cooled it to 1400 K in 9 ps and then to 100 K, and relaxed it. r²SCAN in our DFT code at 500 eV (PAW, Γ point, dipole correction) then relaxed it for up to 12 steps, towards 0.12 eV/Å. Atoms tagged 0 stayed where the potentials put them, and those tagged 2 moved as one body. The undoped stacks' and crystalline oxides' values were calculated beforehand in our DFT code, with the same PAW files. A threshold shift is the vacuum step of a blank, which is the same stack with a layer of HfO₂, less this stack's. The learned potential is poor for open 4f shells, so it melted Y in place of Ho, and only the DFT relaxation tells the two apart. There Ho is trivalent, with its 4f electrons held in the core, so their levels are left out of the gap.", "check_against_measurements": "This method missed its check: for six elements, differences between mean shifts were 0.32 V off, where 0.25 was allowed and predicting no change gives 0.44. That supports a large change's direction, and not its size. The other quantities are unchecked. No measured shift was compared for Ge. No measured shift was compared for Ho.", "limits": "There is no silicon channel, gate metal or fixed charge, and the layer was put at the interface by hand. The potentials have no explicit long-range electrostatics. PET-MAD's energies favour large dipoles more than r²SCAN's do, so it probably exaggerates differences between layers. The slab's free faces can set its gap. The melt's height is fixed by an assumed volume for each oxide, which the added thickness mostly repeats.", "note": "This is one small glass. Its step scatters from glass to glass by 0.6 to 1.2 V, depending on the layer, so only the mean of many is a prediction. A state's shares are as our DFT code divides it among the atoms, and another division would give other shares.", "caution": "Some of these results are doubtful; see the notes after them.", "zero_of_the_shifts": "The blank only adds HfO₂ to HfO₂, which should shift nothing, yet its vacuum step lies 0.26 ± 0.05 V from that of the stack with no layer, for an unknown cause. So the zero of these shifts is unsure by about that much, and those from the blank were mostly more negative than the measured ones.", "threshold_shift_of_all_cells_V": {"mean": -0.332, "standard_error": 0.077, "cells": 127, "mean_from_the_stack_with_no_layer": -0.067}, "r2SCAN": {"vacuum_step_hafnia_less_silica_eV": -2.064, "slab_gap_eV": 4.161, "highest_filled_state_shares": {"Si": 0.02, "O": 0.95, "Hf": 0.01, "Ho": 0.01, "Ge": 0.0}, "lowest_empty_state_shares": {"Si": 0.0, "O": 0.45, "Hf": 0.52, "Ho": 0.01, "Ge": 0.03}, "threshold_shift_V": -0.24, "largest_force_left_eV_per_angstrom": 0.101, "dopants": {"Ge": {"effective_coordination_number": 4.82, "oxygen_bond_angstrom": 1.83, "share_of_its_oxygens_on_Si": 0.2, "share_of_its_oxygens_on_Hf": 0.8}, "Ho": {"effective_coordination_number": 4.88, "oxygen_bond_angstrom": 2.238, "share_of_its_oxygens_on_Si": 0.58, "share_of_its_oxygens_on_Hf": 0.58}}, "Si_O_Si_bridges": 40, "oxygens_on_one_Si": 16, "O_O_bonds": 0}, "structure_from_the_learned_potentials": {"cell_angstrom": [10.5, 10.5, 29.0], "elements": "Si O Si Si Si O O Si O O Si O O O O O Si O Si O O O O Si O Si Si O O O O Si O O O Si Si Si O O O Si Si Si Si O Si O O O O O O Si O O Si O O O O O O O O O Si O O Si O O Hf Hf O O O O Hf O Hf O O O O O O O Hf O O O O Hf Hf O O O Hf Hf O O Hf Hf O O O Hf O O O O O O O Hf Hf O Hf O O O O O O O O Hf O Hf O Hf Hf O O Hf O Hf O Hf O Hf Hf O Ho Ge O Ho O O Ho O O O O Ho O Ho O O Ge Ho O O O", "tags": "000101000001100001110101011000110100001110110110101011000011010011101011212221211122111211212222122122212211221122212211112211121211211221221111111111111111111111111", "positions_angstrom": [[4.517, 4.554, 6.092], [3.075, 4.313, 6.786], [4.161, 9.939, 6.11], [7.104, 1.294, 11.728], [8.043, 7.101, 6.175], [4.247, 0.483, 10.153], [4.951, 3.144, 5.436], [3.866, 0.668, 8.59], [1.1, 3.578, 8.452], [8.564, 9.489, 8.541], [5.426, 1.963, 6.453], [8.937, 8.764, 11.139], [10.406, 9.767, 13.254], [9.339, 2.092, 8.181], [1.422, 2.11, 6.345], [8.844, 5.83, 5.579], [1.598, 0.598, 6.926], [8.374, 0.695, 15.725], [4.121, 0.479, 11.772], [10.18, 0.388, 10.364], [9.036, 8.365, 6.237], [3.671, 5.504, 11.118], [6.899, 2.22, 7.018], [6.233, 3.892, 12.615], [2.257, 0.732, 8.404], [5.15, 6.175, 11.042], [8.847, 10.034, 10.078], [7.51, 6.721, 7.673], [4.508, 1.939, 7.807], [8.569, 0.456, 6.284], [5.65, 0.722, 12.374], [8.679, 4.895, 14.007], [5.689, 4.797, 7.199], [2.434, 5.091, 13.482], [2.621, 10.382, 5.89], [6.006, 6.187, 7.972], [9.541, 4.578, 6.294], [8.461, 1.982, 6.799], [5.042, 7.631, 11.742], [5.717, 6.152, 9.544], [7.516, 0.47, 10.405], [9.264, 9.726, 7.074], [2.379, 5.85, 12.096], [5.518, 9.481, 17.262], [1.624, 3.633, 6.9], [2.907, 1.475, 12.171], [9.207, 8.651, 12.743], [5.227, 0.574, 5.638], [6.222, 5.384, 11.978], [0.638, 4.596, 6.035], [1.04, 5.447, 11.263], [5.017, 7.252, 7.251], [10.18, 7.421, 13.321], [3.95, 8.078, 12.888], [9.304, 4.631, 7.928], [4.519, 5.859, 5.101], [5.155, 7.275, 5.624], [0.322, 10.137, 7.118], [10.036, 0.721, 17.607], [3.745, 9.652, 12.606], [6.736, 7.377, 5.24], [2.501, 7.45, 12.443], [4.384, 8.617, 5.203], [4.37, 9.854, 7.749], [9.231, 5.015, 12.499], [9.784, 3.627, 10.38], [10.458, 4.319, 11.698], [8.979, 3.137, 5.778], [4.437, 7.609, 14.378], [10.008, 3.449, 8.813], [8.124, 1.119, 12.936], [7.305, 4.018, 13.871], [3.672, 2.905, 22.378], [1.908, 6.091, 19.788], [8.916, 1.494, 21.893], [3.674, 1.532, 23.853], [1.925, 4.022, 22.076], [3.504, 7.854, 20.218], [0.174, 2.908, 22.374], [5.338, 5.3, 19.154], [5.236, 1.292, 19.793], [2.217, 1.922, 17.729], [5.421, 1.494, 21.892], [3.67, 6.792, 23.824], [5.289, 2.499, 18.223], [0.366, 8.111, 20.185], [7.121, 7.777, 20.173], [1.927, 9.279, 22.064], [5.332, 7.163, 19.57], [5.792, 10.218, 18.669], [7.173, 4.353, 23.897], [0.065, 2.905, 20.052], [3.669, 4.35, 23.899], [0.176, 8.162, 22.345], [5.421, 5.5, 23.462], [8.921, 4.02, 22.082], [7.831, 8.806, 13.532], [3.679, 9.588, 23.883], [8.926, 0.238, 23.47], [2.973, 7.622, 16.325], [5.421, 4.02, 22.086], [0.175, 4.353, 23.891], [7.176, 8.159, 22.349], [2.031, 2.038, 19.689], [0.172, 6.792, 23.816], [5.418, 6.747, 21.87], [0.698, 0.358, 19.851], [9.033, 7.234, 19.675], [5.43, 9.277, 22.067], [1.925, 6.752, 21.866], [2.084, 7.186, 18.176], [6.255, 4.451, 16.721], [7.17, 1.534, 23.854], [0.177, 9.59, 23.883], [0.175, 1.534, 23.844], [9.326, 1.049, 19.482], [3.677, 8.16, 22.346], [7.17, 6.793, 23.825], [6.766, 3.883, 18.54], [6.925, 9.167, 16.494], [8.22, 5.225, 19.269], [7.038, 2.403, 20.17], [8.917, 6.749, 21.867], [7.179, 9.589, 23.888], [8.655, 9.721, 19.101], [3.795, 2.694, 20.352], [2.306, 9.573, 17.452], [1.924, 5.5, 23.455], [10.494, 5.626, 19.953], [7.17, 2.906, 22.38], [9.09, 7.357, 17.705], [8.855, 9.631, 17.025], [8.922, 5.5, 23.457], [1.227, 6.888, 15.491], [9.959, 8.59, 15.749], [5.428, 0.238, 23.471], [1.929, 1.496, 21.891], [9.906, 6.276, 16.173], [8.925, 9.277, 22.065], [1.928, 0.238, 23.468], [2.199, 9.193, 14.928], [2.01, 9.308, 19.366], [2.65, 0.693, 16.137], [10.422, 4.764, 17.432], [2.744, 3.06, 13.767], [9.756, 4.257, 18.995], [9.794, 4.29, 15.006], [0.599, 0.995, 12.144], [4.857, 8.001, 17.673], [3.646, 2.399, 15.641], [3.752, 3.827, 17.355], [6.692, 2.856, 11.466], [4.896, 3.743, 13.473], [0.627, 3.11, 12.534], [3.32, 0.278, 19.788], [5.663, 5.604, 15.026], [4.616, 10.235, 16.13], [6.854, 10.412, 14.423], [3.808, 5.766, 16.247], [8.74, 2.88, 18.226], [0.67, 8.466, 14.441], [9.862, 2.256, 16.045], [8.191, 6.164, 14.934], [1.195, 1.505, 14.954], [2.353, 4.342, 19.085]]}, "structure_after_r2SCAN": {"cell_angstrom": [10.5, 10.5, 29.0], "elements": "Si O Si Si Si O O Si O O Si O O O O O Si O Si O O O O Si O Si Si O O O O Si O O O Si Si Si O O O Si Si Si Si O Si O O O O O O Si O O Si O O O O O O O O O Si O O Si O O Hf Hf O O O O Hf O Hf O O O O O O O Hf O O O O Hf Hf O O O Hf Hf O O Hf Hf O O O Hf O O O O O O O Hf Hf O Hf O O O O O O O O Hf O Hf O Hf Hf O O Hf O Hf O Hf O Hf Hf O Ho Ge O Ho O O Ho O O O O Ho O Ho O O Ge Ho O O O", "tags": "000101000001100001110101011000110100001110110110101011000011010011101011212221211122111211212222122122212211221122212211112211121211211221221111111111111111111111111", "positions_angstrom": [[4.517, 4.554, 6.092], [3.075, 4.313, 6.786], [4.161, 9.939, 6.11], [7.013, 1.284, 11.666], [8.043, 7.101, 6.175], [4.224, 0.475, 10.151], [4.951, 3.144, 5.436], [3.866, 0.668, 8.59], [1.1, 3.578, 8.452], [8.564, 9.489, 8.541], [5.426, 1.963, 6.453], [8.825, 8.689, 11.046], [10.271, 9.65, 13.167], [9.339, 2.092, 8.181], [1.422, 2.11, 6.345], [8.844, 5.83, 5.579], [1.598, 0.598, 6.926], [8.209, 0.571, 15.592], [4.04, 0.47, 11.757], [10.084, 0.376, 10.44], [9.036, 8.365, 6.237], [3.538, 5.538, 10.95], [6.899, 2.22, 7.018], [6.065, 3.817, 12.487], [2.257, 0.732, 8.404], [5.034, 6.172, 10.977], [8.78, 10.017, 10.074], [7.51, 6.721, 7.673], [4.508, 1.939, 7.807], [8.569, 0.456, 6.284], [5.562, 0.737, 12.354], [8.479, 4.774, 13.895], [5.689, 4.797, 7.199], [2.413, 5.088, 13.337], [2.621, 10.382, 5.89], [6.006, 6.187, 7.972], [9.541, 4.578, 6.294], [8.461, 1.982, 6.799], [4.92, 7.625, 11.672], [5.719, 6.142, 9.54], [7.421, 0.418, 10.377], [9.264, 9.726, 7.074], [2.268, 5.851, 11.964], [5.402, 9.286, 17.016], [1.624, 3.633, 6.9], [2.791, 1.425, 12.137], [9.064, 8.56, 12.643], [5.227, 0.574, 5.638], [6.034, 5.357, 11.974], [0.638, 4.596, 6.035], [0.897, 5.433, 11.202], [5.017, 7.252, 7.251], [10.01, 7.3, 13.19], [3.819, 8.047, 12.812], [9.304, 4.631, 7.928], [4.519, 5.859, 5.101], [5.155, 7.275, 5.624], [0.322, 10.137, 7.118], [9.991, 0.542, 17.349], [3.698, 9.635, 12.593], [6.736, 7.377, 5.24], [2.364, 7.458, 12.324], [4.384, 8.617, 5.203], [4.37, 9.854, 7.749], [9.06, 4.93, 12.407], [9.72, 3.553, 10.364], [10.348, 4.286, 11.666], [8.979, 3.137, 5.778], [4.281, 7.485, 14.276], [10.008, 3.449, 8.813], [8.021, 1.132, 12.89], [7.122, 3.89, 13.751], [3.621, 2.696, 22.124], [1.835, 5.906, 19.539], [8.864, 1.285, 21.639], [3.623, 1.324, 23.599], [1.874, 3.814, 21.822], [3.453, 7.652, 19.965], [0.122, 2.699, 22.12], [5.3, 5.12, 18.915], [5.179, 1.088, 19.545], [2.156, 1.741, 17.508], [5.37, 1.285, 21.638], [3.619, 6.584, 23.57], [5.258, 2.278, 17.966], [0.293, 7.916, 19.941], [7.064, 7.582, 19.928], [1.876, 9.071, 21.81], [5.279, 6.981, 19.314], [5.672, 9.977, 18.447], [7.122, 4.144, 23.643], [0.005, 2.729, 19.797], [3.618, 4.142, 23.645], [0.125, 7.954, 22.091], [5.37, 5.292, 23.208], [8.87, 3.811, 21.828], [7.681, 8.754, 13.409], [3.627, 9.38, 23.629], [8.874, 0.029, 23.216], [2.866, 7.431, 16.109], [5.369, 3.812, 21.833], [0.124, 4.144, 23.637], [7.124, 7.95, 22.095], [1.973, 1.857, 19.45], [0.121, 6.584, 23.562], [5.367, 6.539, 21.616], [0.639, 0.179, 19.598], [8.966, 7.005, 19.45], [5.379, 9.068, 21.813], [1.874, 6.544, 21.612], [1.972, 7.031, 17.951], [6.108, 4.269, 16.496], [7.119, 1.326, 23.6], [0.126, 9.382, 23.629], [0.123, 1.325, 23.59], [9.277, 0.893, 19.215], [3.626, 7.951, 22.092], [7.119, 6.584, 23.571], [6.706, 3.692, 18.28], [6.811, 8.988, 16.257], [8.157, 5.027, 19.033], [6.99, 2.222, 19.914], [8.866, 6.54, 21.613], [7.128, 9.381, 23.634], [8.526, 9.614, 18.869], [3.754, 2.511, 20.088], [2.282, 9.417, 17.239], [1.873, 5.292, 23.201], [10.433, 5.422, 19.748], [7.119, 2.698, 22.126], [8.94, 7.2, 17.494], [8.724, 9.477, 16.822], [8.871, 5.292, 23.203], [1.117, 6.728, 15.271], [9.897, 8.451, 15.612], [5.376, 0.03, 23.217], [1.877, 1.288, 21.637], [9.783, 6.154, 15.969], [8.874, 9.069, 21.811], [1.877, 0.03, 23.215], [2.089, 9.06, 14.744], [1.95, 9.126, 19.139], [2.55, 0.528, 15.904], [10.382, 4.685, 17.228], [2.61, 3.04, 13.655], [9.703, 4.082, 18.744], [9.584, 4.148, 14.886], [0.489, 0.961, 12.222], [4.758, 7.794, 17.397], [3.53, 2.246, 15.439], [3.717, 3.623, 17.162], [6.565, 2.823, 11.322], [4.728, 3.637, 13.331], [0.542, 3.108, 12.526], [3.261, 0.091, 19.568], [5.495, 5.473, 14.844], [4.548, 10.117, 15.899], [6.694, 10.34, 14.301], [3.674, 5.554, 16.062], [8.696, 2.724, 17.934], [0.565, 8.316, 14.267], [9.716, 2.074, 15.824], [7.998, 6.049, 14.801], [1.055, 1.362, 14.73], [2.295, 4.168, 18.845]]}, "notes_on_the_results": {"known_limit": "Where our DFT code holds a lanthanide's 4f shell in the core, it uses pslibrary's PAW files with an added f projector. That projector was set by agreement with VASP, so a repeat in VASP isn't wholly independent. "}, "run_times": ["melt and quench of 2 cells with the learned potential PET-MAD, 64 runs (165 atoms): 2,125 to 6,753 s each on 4 vCPUs (AMD EPYC, Intel Xeon).", "r²SCAN relaxation in our DFT code, 128 runs (165 atoms): 125 to 867 s each on 16 vCPUs (AMD EPYC, Intel Xeon).", "HSE06 single point in our DFT code, 4 runs (165 atoms): 452 to 1,089 s each on 16 vCPUs (AMD EPYC, Intel Xeon)."]}